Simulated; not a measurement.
{"formula": "Sc6MnP2", "space_group": "P-62m", "property": "electric field gradients and quadrupole couplings", "method": {"name": "r²SCAN", "program": "dft", "known_error": "In our tests on 74 crystals, none a known magnet or with a U, 83 quadrupole couplings lay typically 10% from the measured ones, but small ones can be far off, and in four salts with nearly degenerate d orbitals Fe's Mössbauer splittings were mostly 1.6 to 3 times too large."}, "notes": ["The gradients are for atoms at rest. Vzz is the tensor's principal value of largest size. A coupling is the size of eQVzz/h, for the isotope's tabulated quadrupole moment Q (Stone, IAEA, INDC(NDS)-0833, 2021). A site's number counts its element's sites in the structure's order.", "The gradients are those of the magnetic state, whose order, uneven filling of the orbitals or slight distortion can give a site a gradient or an asymmetry that the structure's symmetry forbids. Where it makes a site's atoms differ, the largest is given. An NQR line leaves out the hyperfine field of that order, which would split it.", "The remaining notes are on the crystal's structure and ground state.", "r²SCAN can give a metal moments that are too large, or that the real one lacks, and can choose the wrong order."], "caution": "Some of these results are doubtful; see the notes after them.", "structure": {"cell": {"a": 7.148, "c": 3.98}, "sites": [["Sc", "3f", 0.4143, 0, 0], ["Sc", "3g", 0.7494, 0, 0.5], ["Mn", "1a", 0, 0, 0], ["P", "2d", "1/3", "2/3", 0.5]], "relaxed_in": "r²SCAN", "starting_structure": "a calculated one from the Open Quantum Materials Database"}, "values": {"sites": {"Sc1": {"Vzz_1e21_V_per_m2": -3.18, "asymmetry": 0.14, "Vzz_axis": "at right angles to c (towards a neighbouring Mn)", "isotope": "45Sc", "quadrupole_coupling_size_MHz": 16.9, "highest_NQR_line_MHz": 3.62}, "Sc2": {"Vzz_1e21_V_per_m2": 0.97, "asymmetry": 0.63, "Vzz_axis": "at right angles to c", "isotope": "45Sc", "quadrupole_coupling_size_MHz": 5.15, "highest_NQR_line_MHz": 1.06}, "Mn": {"Vzz_1e21_V_per_m2": 1.18, "asymmetry": 0.0, "isotope": "55Mn", "quadrupole_coupling_size_MHz": 9.45, "highest_NQR_line_MHz": 2.84}, "P": {"Vzz_1e21_V_per_m2": 1.03, "asymmetry": 0.0}}}, "ground_state": {"method": "r²SCAN", "program": "dft", "energy_above_hull_meV_per_atom": 22, "magnetic_order": "ferrimagnetic"}, "notes_on_the_results": {"notes": ["At Mn and P, a coarser mesh of k-points may change the gradient by up to a quarter, or by 0.04 × 10²¹ V/m² where it is small."]}, "run_times": {"this_property": ["r²SCAN single point with electric field gradients, 2 runs (9 atoms, spin-polarised): 58 s (1,296 k-points) and 2.1 min (3,024 k-points) on 16 vCPUs (AMD EPYC)."]}}